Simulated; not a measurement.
{"property": "core-level binding energies and their shifts (XPS)", "surface": "hydroxylated wurtzite ZnO(0001), with 5.6 bridging OH per nm²", "species": "ZnEt2 (diethylzinc), adsorbed whole. Its Zn is bonded to 1 O and 2 Zn of the surface; 1 of its C is bonded to 1 Zn of the surface. Within the slab 6 Zn–O bonds opened and 2 Zn–O bonds formed.", "structure_from": "r²SCAN+rVV10 in our DFT code relaxed it, after a search with a learned potential. It's the lowest structure found in which the adsorbate stays whole, but the search also met a lower product of a reaction. In that functional it lies at -1.59 eV from the clean slab and the free adsorbate.", "series": ["Core levels after adsorption of compounds of Zn on hydroxylated wurtzite ZnO(0001), with 5.6 bridging OH per nm², changing the ligands", "Core levels after adsorption of ZnEt2 on hydroxylated (0001) faces of semiconductors, changing the compound", "Core levels after adsorption of ZnEt2 on hydroxylated crystalline oxides, changing the oxide"], "slab": "The slab was cut from the bulk crystal, with 4 bilayers, of which the lowest 2 are held. It has one OH for every two top Zn, at places that were sought with the learned potential PET-MAD and ranked in r²SCAN+rVV10. Its back has H on half of the O, which fills its bands. Here its cell has 22 H, 54 O, 49 Zn and 4 C in all, on 1.08 nm², which makes 0.92 of the added species per nm². The slab is undoped, so the field of the crystal's spontaneous polarisation isn't screened by carriers.", "definition": "A binding energy is the energy that takes one electron out of that atom's core shell, with the other electrons relaxed and the nuclei held, as in the main line of an X-ray photoelectron spectrum (XPS). It counts from the clean face's vacuum level, with the substrate's own lines held where they are on the clean face, as spectra are aligned in practice. A measured spectrum counts from the sample's Fermi level, and so lies several eV lower, so it's the distances between the lines here, the substrate's included, that compare with one. A shift is this line less the other, so that a positive one is a higher binding energy. Its initial-state part is the change in the depth of the shell's Kohn–Sham level without a hole, and its final-state part is the rest, which is negative where the hole is better screened. Satellites, multiplets and vibrations are left out.", "method": "Plane-wave PAW DFT in VASP 6.6.1, in r²SCAN, HSE06 and PBEsol, all on that one structure, with a cutoff of 450 eV, real-space projectors, Gaussian smearing of 0.05 eV, the Γ point, and the Coulomb kernel cut off across the vacuum. The PAW files are H, O, Zn and C. Each energy is the difference of two self-consistent total energies, with and without the hole (ΔSCF). The hole is spherical and has no spin, and the rest of the core is frozen. The runs have no spin. The electron leaves the slab. Our own classical correction turns the thin slab, with a hole in every cell, into a thick solid with one hole. It treats the hole as a charge in a layered dielectric (after Komsa and Pasquarello, Phys. Rev. Lett. 110, 095505, 2013), whose permittivity is the slab's own answer to a field in r²SCAN. With a hole the bands' fillings are held, with few or no empty bands, so VASP's warnings of too few bands and of their order are expected. The energy is minimised until a step gains under 3 meV, or for at most 16 steps (twice, if those still gain over 30), in PBEsol from the ground state's orbitals, and then in each other functional from the last one's. That aims at the state which grows out of the ground state, though where the hole pulls an empty level down, electrons can drift into it. Charges are Bader's, from critic2, and count the hole's own. They're only a rough guide to a shift, since a hole makes its atom's basin swell, and the border between two atoms of one element moves easily. So a species' gain of Bader electrons overstates what the hole draws from the slab, most of all where its atom is bonded to the surface. A bond here is a distance within about 0.4 Å of the sum of two covalent radii.", "scale": "The calculation gives only differences, so each functional is made to match one measured line of each element, which no shift depends on: Zn 2p3/2 at 1021.8 eV from the Fermi level in zinc (as given by the X-Ray Data Booklet), with HSE06 made to match r²SCAN on ZnMe2 gas instead; C 1s at 290.84 eV in CH4 gas (as given by Wang and Chong, 2025); O 1s at 539.9 eV in H2O gas (as given by Ozaki et al., 2016). ", "known_errors": "Our lab check was on OH, water and small molecules on oxides, half of them on TiO₂. r²SCAN missed 14 measured shifts between two lines of one element in one sample by 0.30 eV on average, or 11% of their mean size (HSE06 by 0.31 eV and PBEsol by 0.29 eV), and by 1.1 at most, and had the right sign in 14 of the 14 of 0.2 eV or more. It missed 4 distances between lines of unlike elements by 0.34 eV on average, or 0.16% (HSE06 by 0.26 eV and PBEsol by 0.53 eV), and by 0.5 at most. That met our own marks. It had no case like this one, with such a species on this sort of substrate, so these values' errors may be larger. The scale of Zn is set in a metallic crystal, and carries over to other materials less well. On such scales r²SCAN's binding energies of gases were off from measurements by -0.1 to +0.1 eV for Sn, -1.2 to -0.3 eV for Ti, -1.1 to -0.3 eV for Cr, +0.3 to +0.4 eV for Fe and +0.2 to +0.9 eV for Co (at most 0.3%), and no other element was tested. A distance between such a line and another element's has that error too, and shifts between like compounds should be surer. On the molecules by which we chose the PAW files, r²SCAN's shifts differed on average from those of all-electron PySCF, whose whole core relaxes, by 0.14 eV for Zn (6%; 3 molecules; 0.29 eV in the final-state part alone), 0.05 eV for C (1%; 10 molecules; 0.03 eV in the final-state part alone) and 0.03 eV for O (2%; 8 molecules; 0.05 eV in the final-state part alone). In tests on a few insulators and semiconductors, a line moved by 0.03 eV on average and 0.16 at most with the holes twice as far apart, at the same coverage (21 holes, in PBEsol); by 0.03 eV on average and 0.10 at most with a thicker slab (9 holes, in PBEsol); by 0.01 eV on average and 0.08 at most with a finer k-mesh (15 holes, in PBEsol); by 0.03 eV on average and 0.13 at most with a cutoff of 600 eV and exact projectors (9 holes, in r²SCAN). Between our thin slabs of one compound, the distance of the substrate's own lines from each other varies by up to about 0.4 eV (0.7 in SrTiO₃). No shift of a surface species from a free molecule was checked against measurements, and such a one also has the error of the face's vacuum level. The lines are for this coverage, and include the field of the species in the other cells. In three PBEsol tests outside metals, a quarter of the coverage moved a line by 0.14 to 0.37 eV, or 14 to 27% of the species' change to the vacuum level. A line also depends on its structure: bonds 0.02 Å shorter moved one molecule's Hf 4f by 0.22 eV.", "not_calculated": "The lines of 3 further sorts of atom in or beside the species.", "substrate": {"about": "Its own lines are of a hole on one atom near the clean slab's middle, which is only 5 Å under its outermost atoms, moved by their initial-state shifts to the mean of that element's atoms there.", "doubt": "This polar slab has a field of its own, which tilted the inner levels by about 0.14 eV a bilayer in a PBEsol test of one ending. That lowers the top's lines against the substrate's own by roughly 0.2 eV, which isn't taken out, and can be most of a shift.", "binding_energy_eV": {"Zn 2p3/2": {"r²SCAN": 1024.07, "HSE06": 1024.06, "PBEsol": 1024.09}, "O 1s": {"r²SCAN": 533.28, "HSE06": 533.11, "PBEsol": 533.52}}, "standard_deviation_of_those_atoms'_levels_in_r²SCAN_eV": {"Zn": 0.13, "O": 0.07}, "electronic_permittivity_in_the_slab's_middle_in_r²SCAN": 4.5, "change_of_the_vacuum_level_from_the_clean_face's_in_r²SCAN_eV": 0.83}, "lines": [{"line": "Zn 2p3/2", "atom": "Zn1", "which_is": "Zn in ZnEt2, bonded to 2 C, and to O and 2 Zn of the surface", "atoms_like_it_with_itself": 1, "bond_lengths_ang": {"C": [2.02, 2.09], "surface O": [1.91], "surface Zn": [2.6, 2.63]}, "height_over_the_clean_face's_outermost_heavy_atom_ang": 0.6, "binding_energy_eV": {"r²SCAN": 1025.19, "HSE06": 1025.23, "PBEsol": 1025.1}, "shifts": [{"from": "the substrate's own line", "eV": {"r²SCAN": 1.12, "HSE06": 1.17, "PBEsol": 1.01}, "initial-state_part_in_r²SCAN_eV": 1.6, "final-state_part_in_r²SCAN_eV": -0.48}, {"from": "free ZnEt2's Zn bonded to 2 C", "eV": {"r²SCAN": -3.23, "HSE06": -3.18, "PBEsol": -3.26}, "initial-state_part_in_r²SCAN_eV": -1.71, "final-state_part_in_r²SCAN_eV": -1.52}], "in_r²SCAN": {"bader_charge_without_and_with_the_hole_e": [0.95, 1.47], "species'_gain_of_bader_electrons_with_the_hole": 0.26, "correction_for_the_hole's_images_already_included_eV": 3.09}}, {"line": "C 1s", "atom": "C2", "which_is": "C in ZnEt2, bonded to 2 H, C and Zn, and to Zn of the surface", "atoms_like_it_with_itself": 1, "bond_lengths_ang": {"H": [1.1, 1.1], "C": [1.53], "Zn": [2.09], "surface Zn": [2.25]}, "height_over_the_clean_face's_outermost_heavy_atom_ang": 1.0, "binding_energy_eV": {"r²SCAN": 287.66, "HSE06": 287.7, "PBEsol": 287.76}, "shifts": [{"from": "free ZnEt2's C bonded to 2 H, C and Zn", "eV": {"r²SCAN": -1.8, "HSE06": -1.76, "PBEsol": -1.85}, "initial-state_part_in_r²SCAN_eV": -0.26, "final-state_part_in_r²SCAN_eV": -1.54}], "in_r²SCAN": {"bader_charge_without_and_with_the_hole_e": [-0.4, -1.17], "species'_gain_of_bader_electrons_with_the_hole": 0.27, "correction_for_the_hole's_images_already_included_eV": 3.13}}, {"line": "C 1s", "atom": "C3", "which_is": "C in ZnEt2, bonded to 2 H, C and Zn", "atoms_like_it_with_itself": 1, "bond_lengths_ang": {"H": [1.1, 1.1], "C": [1.54], "Zn": [2.02]}, "height_over_the_clean_face's_outermost_heavy_atom_ang": 1.0, "binding_energy_eV": {"r²SCAN": 287.21, "HSE06": 287.24, "PBEsol": 287.32}, "shifts": [{"from": "free ZnEt2's C bonded to 2 H, C and Zn", "eV": {"r²SCAN": -2.25, "HSE06": -2.23, "PBEsol": -2.3}, "initial-state_part_in_r²SCAN_eV": -0.62, "final-state_part_in_r²SCAN_eV": -1.63}], "in_r²SCAN": {"bader_charge_without_and_with_the_hole_e": [-0.38, -1.16], "species'_gain_of_bader_electrons_with_the_hole": 0.24, "correction_for_the_hole's_images_already_included_eV": 3.15}}, {"line": "C 1s", "atom": "C4", "which_is": "C in ZnEt2, bonded to 3 H and C", "atoms_like_it_with_itself": 2, "bond_lengths_ang": {"H": [1.09, 1.1, 1.1], "C": [1.54]}, "height_over_the_clean_face's_outermost_heavy_atom_ang": 2.5, "binding_energy_eV": {"r²SCAN": 288.23, "HSE06": 288.25, "PBEsol": 288.24}, "shifts": [{"from": "free ZnEt2's C bonded to 3 H and C", "eV": {"r²SCAN": -2.13, "HSE06": -2.13, "PBEsol": -2.17}, "initial-state_part_in_r²SCAN_eV": -0.8, "final-state_part_in_r²SCAN_eV": -1.33}], "in_r²SCAN": {"bader_charge_without_and_with_the_hole_e": [-0.01, -1.06], "species'_gain_of_bader_electrons_with_the_hole": 0.19, "range_of_the_like_atoms'_initial-state_shifts_from_this_one_eV": [0.0, 0.3], "correction_for_the_hole's_images_already_included_eV": 3.42}}, {"line": "Zn 2p3/2", "atom": "Zn5", "which_is": "surface Zn bonded to 3 O, and to C and Zn of the species", "atoms_like_it_with_itself": 1, "bond_lengths_ang": {"O": [1.98, 1.98, 1.99], "species C": [2.25], "species Zn": [2.6]}, "height_over_the_clean_face's_outermost_heavy_atom_ang": -1.2, "binding_energy_eV": {"r²SCAN": 1024.75, "HSE06": 1024.8, "PBEsol": 1024.69}, "shifts": [{"from": "the substrate's own line", "eV": {"r²SCAN": 0.68, "HSE06": 0.74, "PBEsol": 0.6}, "initial-state_part_in_r²SCAN_eV": 0.79, "final-state_part_in_r²SCAN_eV": -0.11}], "in_r²SCAN": {"bader_charge_without_and_with_the_hole_e": [1.2, 1.74], "correction_for_the_hole's_images_already_included_eV": 2.92}}, {"line": "O 1s", "atom": "O6", "which_is": "surface O bonded to H and Zn, and to Zn of the species", "atoms_like_it_with_itself": 1, "bond_lengths_ang": {"H": [1.0], "Zn": [1.96], "species Zn": [1.91]}, "hydrogen_bonds": ["donated to O, 1.71 Å from the H"], "height_over_the_clean_face's_outermost_heavy_atom_ang": 0.6, "binding_energy_eV": {"r²SCAN": 533.86, "HSE06": 533.77, "PBEsol": 533.94}, "shifts": [{"from": "the substrate's own line", "eV": {"r²SCAN": 0.58, "HSE06": 0.65, "PBEsol": 0.42}, "initial-state_part_in_r²SCAN_eV": -0.3, "final-state_part_in_r²SCAN_eV": 0.88}], "in_r²SCAN": {"bader_charge_without_and_with_the_hole_e": [-1.3, -0.82], "correction_for_the_hole's_images_already_included_eV": 3.07}}, {"line": "Zn 2p3/2", "atom": "Zn7", "which_is": "surface Zn bonded to 3 O, and to Zn of the species", "atoms_like_it_with_itself": 1, "bond_lengths_ang": {"O": [1.92, 1.93, 1.98], "species Zn": [2.63]}, "height_over_the_clean_face's_outermost_heavy_atom_ang": -1.4, "binding_energy_eV": {"r²SCAN": 1024.63, "HSE06": 1024.68, "PBEsol": 1024.58}, "shifts": [{"from": "the substrate's own line", "eV": {"r²SCAN": 0.56, "HSE06": 0.62, "PBEsol": 0.49}, "initial-state_part_in_r²SCAN_eV": 0.68, "final-state_part_in_r²SCAN_eV": -0.12}], "in_r²SCAN": {"bader_charge_without_and_with_the_hole_e": [1.21, 1.76], "correction_for_the_hole's_images_already_included_eV": 2.92}}, {"line": "Zn 2p3/2", "atom": "Zn8", "which_is": "surface Zn bonded to 4 O", "atoms_like_it_with_itself": 1, "bond_lengths_ang": {"O": [1.94, 1.94, 1.99, 2.1]}, "height_over_the_clean_face's_outermost_heavy_atom_ang": -1.4, "binding_energy_eV": {"r²SCAN": 1024.54, "HSE06": 1024.59, "PBEsol": 1024.51}, "shifts": [{"from": "the substrate's own line", "eV": {"r²SCAN": 0.47, "HSE06": 0.53, "PBEsol": 0.42}, "initial-state_part_in_r²SCAN_eV": 0.33, "final-state_part_in_r²SCAN_eV": 0.14}], "in_r²SCAN": {"bader_charge_without_and_with_the_hole_e": [1.28, 1.85], "correction_for_the_hole's_images_already_included_eV": 2.87}}], "agreement_of_the_functionals": {"shifts_whose_sign_they_agree_on": 9, "shifts_whose_sign_they_disagree_on": 0, "their_mean_span": "0.12 eV, or 8% of the shifts' mean size"}, "clean_face's_top_atoms'_binding_energies_in_r²SCAN_eV": ["O bonded to H and 3 Zn, 0.0 Å deep: 534.63", "Zn bonded to 5 O, 1.1 Å deep: 1024.53", "Zn bonded to 4 O, 1.4 Å deep: 1024.38", "O bonded to 4 Zn, 1.7 Å deep: 533.29", "O bonded to 4 Zn, 2.1 Å deep: 533.06"], "structure": {"about": "In Å, with z along the outward normal. The atoms with lines are numbered, and the rest of the species and the slab's nearest atoms follow.", "cell_ang": [[11.174, 0.0, 0.0], [-5.587, 9.677, 0.0], [0.0, 0.0, 24.0]], "atoms": ["Zn1 0.00 0.00 0.00", "C2 0.66 -1.94 0.40", "C3 1.12 1.62 0.42", "C4 0.67 1.81 1.88", "Zn5 0.58 -1.75 -1.83", "O6 -1.91 0.10 0.03", "Zn7 0.61 1.60 -2.00", "Zn8 0.55 -5.07 -2.00", "C 2.11 -1.97 0.88", "H 2.32 -2.81 1.55", "H 2.82 -2.03 0.05", "H 2.37 -1.06 1.42", "H -0.02 -1.82 1.27", "H 0.35 -2.94 0.05", "H 0.76 0.90 2.47", "H 1.27 2.58 2.39", "H -0.38 2.13 1.91", "H 1.02 2.61 -0.06", "H 2.19 1.38 0.38", "H -2.11 1.06 0.18", "O 1.50 3.24 -2.45", "O -1.23 1.48 -2.57", "O 1.56 -6.64 -2.56", "O -1.24 -4.78 -2.70", "Zn -2.30 -0.08 -1.89", "O 1.53 -0.10 -2.45", "O 1.56 -3.39 -2.34", "O -1.29 -1.71 -2.46", "O -0.33 -6.39 -0.63", "Zn 3.53 -3.38 -1.98", "H 5.01 -3.34 0.31", "O -2.19 2.77 0.04", "O 5.12 -3.28 -0.64", "H -0.34 -6.32 0.33", "O -3.07 -4.69 -0.64", "H 4.90 -0.06 0.31", "Zn 0.63 4.96 -1.77", "Zn 3.45 0.00 -2.00", "H -3.01 -4.58 0.32", "Zn -2.17 -6.29 -1.78", "Zn 0.38 -8.10 -1.77", "Zn 1.52 3.20 -4.42", "O 5.00 -0.02 -0.64"]}, "run_times": ["the ground state of a slab in VASP, in PBEsol and then r²SCAN and then HSE06, with its answer to a field (129 atoms): 2,284 s on 16 vCPUs (AMD EPYC).", "a core hole of a slab in VASP, in PBEsol and then r²SCAN and then HSE06, 8 runs (129 atoms): 1,230 to 2,148 s each on 16 vCPUs (AMD EPYC, Intel Xeon)."]}